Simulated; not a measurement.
{"formula": "Te2Se", "space_group": "P6_3mc", "property": "Pockels effect", "method": {"name": "r²SCAN perturbation theory for χ⁽²⁾, the Raman tensors and the Born charges, and r²SCAN+rVV10 finite displacements for the vibrations at Γ, in a clamped cell at 0 K and at low optical frequency", "program": "The DFT code, with our own scripts for combining those by Veithen, Gonze and Ghosez's formula", "known_error": "The error of these figures isn't known, since our tests against measurement counted no such run."}, "notes": ["If spin–orbit coupling, which this response leaves out, makes the real gap narrower than r²SCAN's is without it, the electrons' response is probably larger, and if it closes or inverts the gap these values don't hold.", "The remaining notes are on the crystal's structure and ground state.", "Without spin–orbit coupling, a narrow gap in r²SCAN+rVV10 of a compound of Sb, Te, Hg or Tl can be too wide as well as too narrow.", "With spin–orbit coupling a gap in r²SCAN+rVV10 is usually too narrow, so it needn't be nearer the real one than the gap without."], "caution": "Some of these results are doubtful; see the notes after them.", "structure": {"cell": {"a": 4.07, "c": 12.738}, "sites": [["Te", "2a", 0, 0, 0], ["Te", "2b", "1/3", "2/3", 0.1472], ["Se", "2b", "1/3", "2/3", 0.7738]], "relaxed_in": "r²SCAN+rVV10", "starting_structure": "a calculated one from the Open Quantum Materials Database"}, "values": {"largest_r_pm_per_V": null, "largest_n3r_pm_per_V": null, "largest_n3r_over_the_permittivity_along_the_field_pm_per_V": null}, "ground_state": {"method": "r²SCAN+rVV10", "program": "dft", "energy_above_hull_meV_per_atom": 56, "magnetic_order": "none"}, "notes_on_the_results": {"notes": ["This run failed a check, so its figures are only in these notes, as calculated, and aren't given as values. In r²SCAN+rVV10 the least direct gap is only 0.65 eV, under our limit of 0.7 eV, below which a response of third order depends strongly on the gap, and may not be converged.", "The electrons' response keeps r²SCAN's own gap, which is about 0.7 eV on its k-mesh, though a mesh can miss the band edges. The cell is clamped, as above its acoustic resonances, so the part that a piezoelectric strain adds is left out.", "r in pm/V, with its electrons' and its ions' parts in brackets, and x along a and z along c: r₃₃ = +6.41 (+3.35, +3.06), r₅₁ = −4.31 (+0.08, −4.39), r₁₃ = +0.75 (+0.04, +0.71), and symmetry gives the rest.", "The largest coefficient for any polarisation of the light and direction of the field is 6.41 pm/V, for light polarised along c and a field along c. The clamped permittivity along that field is 17.8.", "Of that coefficient, taken as positive, the electrons give +3.35 pm/V and the ions +3.06. The ions' largest parts come from the vibrations at 130 cm⁻¹ (+2.56 pm/V, with its kinetic energy 54% on Se and 46% on Te) and 201 cm⁻¹ (+0.50 pm/V, with 77% on Te and 23% on Se).", "The electrons' refractive index n at low frequency is 5.639 for light polarised across c and 4.133 along it. A field E changes the refractive index n by −n³rE/2.", "The product n³r reaches 597 pm/V, for light polarised at θ = 52° from z, at any φ, and a field at θ = 55° and at the light's φ plus 180°. There n is 4.893 and r is 5.10 pm/V, of which the electrons give +0.68 pm/V and the ions +4.42. The ions' largest parts come from the vibrations at 67 cm⁻¹ (+4.15 pm/V, with its kinetic energy 67% on Te and 33% on Se) and 130 cm⁻¹ (+0.75 pm/V, with 54% on Se and 46% on Te).", "The ratio of n³r to the clamped permittivity along the field reaches 25.5 pm/V, for about the same light and field as r.", "The remaining notes are on the crystal's structure and ground state.", "The crystal's relaxation began in space group Cmc2_1 with 6 atoms in the primitive cell, and ended within 0.03 Å of the higher symmetry of space group P6_3mc.", "The crystal lies 56 meV per atom above another structure of this formula, one from our own calculations in space group C2, whose strongest bonds, judged by their lengths, form chains."]}, "run_times": {"this_property": ["r²SCAN DFPT Raman tensors and χ⁽²⁾ with their ground state (6 atoms, 72 k-points, 400-point k-mesh for the density and further k-points of its own for the field's response): 7.2 min on 16 vCPUs (AMD EPYC).", "r²SCAN+rVV10 finite-difference Γ-point phonons with their ground state (6 atoms, 243 k-points): 77 s on 16 vCPUs (AMD EPYC).", "r²SCAN DFPT permittivity and Born charges with their ground state (6 atoms, 243 k-points, 784-point k-mesh for the density and further k-points of its own for the field's response): 88 s on 16 vCPUs (AMD EPYC).", "Together these used 2.7 vCPU-hours."]}}